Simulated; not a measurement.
{"formula": "Sr(XeF2)3(PF6)2", "space_group": "C2/m", "property": "relaxed structure and formation energy", "method": {"name": "r²SCAN+rVV10", "program": "dft", "known_error": "On layered crystals in our tests, it missed measured formation enthalpies by 0.08 eV per atom and volumes by 1.9% on average; but in 131 F-rich crystals, r²SCAN+rVV10, mostly without a U, made every volume smaller than the measured one, by 6% on average. Its competing phases and elements may have used any of our builds. Put on one zero, their energies agreed within 0.13 meV per atom in nine of ten, but about one magnetic run in fifty ended in another state."}, "notes": ["The values with spin–orbit coupling rest on a further run, with no atom moved. All the others leave it out.", "The hull is built from a list of measured and predicted phases of these elements, in the same method. Most of those were relaxed by a learned potential and then loosely by DFT, which in a few left the potential's cell as it was.", "A label such as P1 counts that element's sites, in the structure's order.", "Our list of phases has no other structure of this formula, so none was compared.", "The gap of a halide in r²SCAN+rVV10 is typically 25 to 35% too narrow, by our tests.", "With spin–orbit coupling a gap in r²SCAN+rVV10 is usually too narrow, so it needn't be nearer the real one than the gap without."], "caution": "Some of these results are doubtful; see the notes after them.", "structure": {"cell": {"a": 12.171, "b": 11.883, "c": 10.512, "beta": 99.41}, "sites": [["Sr", "4i", 0.2153, 0, 0.7217], ["P", "4e", 0.25, 0.25, 0], ["P", "4i", 0.2958, 0, 0.4048], ["Xe", "2a", 0, 0, 0], ["Xe", "2b", 0, 0.5, 0], ["Xe", "8j", 0.0551, 0.2381, 0.3324], ["F", "4i", 0.0357, 0, 0.8192], ["F", "4i", 0.1826, 0, 0.4769], ["F", "4i", 0.2147, 0, 0.2686], ["F", "4i", 0.3694, 0, 0.55], ["F", "4i", 0.4047, 0, 0.3396], ["F", "4i", 0.4183, 0, 0.8182], ["F", "8j", 0.08, 0.1508, 0.6335], ["F", "8j", 0.132, 0.2389, 0.0496], ["F", "8j", 0.1888, 0.3088, 0.8713], ["F", "8j", 0.1917, 0.32, 0.304], ["F", "8j", 0.2049, 0.3648, 0.5908], ["F", "8j", 0.2304, 0.1252, 0.9301]], "relaxed_in": "r²SCAN+rVV10", "before_relaxation": {"source": "a measured one from the Crystallography Open Database", "space_group": "C2/m", "cell": {"a": 12.232, "b": 11.947, "c": 10.898, "beta": 98.8}, "sites": [["Sr", "4i", 0.2148, 0, 0.725], ["P", "4e", 0.25, 0.25, 0], ["P", "4i", 0.3, 0, 0.4062], ["Xe", "2a", 0, 0, 0], ["Xe", "2b", 0, 0.5, 0], ["Xe", "8j", 0.0554, 0.2376, 0.3349], ["F", "4i", 0.0417, 0, 0.8299], ["F", "4i", 0.1969, 0, 0.4896], ["F", "4i", 0.2096, 0, 0.2848], ["F", "4i", 0.3823, 0, 0.5353], ["F", "4i", 0.3971, 0, 0.3286], ["F", "4i", 0.4127, 0, 0.8304], ["F", "8j", 0.0758, 0.1449, 0.6383], ["F", "8j", 0.1397, 0.2314, 0.0566], ["F", "8j", 0.1806, 0.3101, 0.885], ["F", "8j", 0.1866, 0.3258, 0.3109], ["F", "8j", 0.2008, 0.3669, 0.5907], ["F", "8j", 0.2324, 0.1298, 0.9268]]}}, "values": {"formation_energy_eV_per_atom": -2.261, "energy_above_hull_meV_per_atom": 0, "cohesive_energy_eV_per_atom": 3.3, "band_gap_eV": 3.75, "gap_is_direct": false, "least_direct_gap_eV": 3.78, "density_g_per_cm3": 3.92, "volume_Å3_per_atom": 15.62, "magnetic_order": "none", "formation_energy_with_spin_orbit_eV_per_atom": -2.27, "band_gap_with_spin_orbit_eV": 3.57, "least_direct_gap_with_spin_orbit_eV": 3.59, "dimensions_of_bonding": 2, "is_polar": false, "nearest_neighbours_Å": {"P–F": 1.59, "Xe–F": 1.99, "Sr–F": 2.46}, "neighbours": {"Sr": "10 F at 2.46 to 2.81 Å", "P1 and P2": "6 F at 1.59 to 1.68 Å", "Xe1, Xe2 and Xe3": "2 F at 1.99 to 2.03 Å (178 to 180° apart)", "F1, F6, F7 and F10": "1 Xe at 1.99 to 2.03 Å and 1 Sr at 2.46 to 2.56 Å", "F2, F4 and F12": "1 P at 1.64 to 1.68 Å and 1 Sr at 2.54 to 2.81 Å", "F3, F5, F8, F9 and F11": "1 P at 1.59 to 1.61 Å"}, "lowest_mixture_of_other_formulas": [{"formula": "XeF2", "space_group": "I4/mmm", "share_of_atoms": 0.375, "formation_energy_eV_per_atom": -0.699, "structure_is_from": "the Materials Project"}, {"formula": "Sr(PF6)F", "space_group": "P-1", "share_of_atoms": 0.375, "formation_energy_eV_per_atom": -3.368, "structure_is_by_analogy": true}, {"formula": "PF5", "space_group": "P6_3/mmc", "share_of_atoms": 0.25, "formation_energy_eV_per_atom": -2.827, "structure_is_from": "the Materials Project"}], "energy_above_that_mixture_meV_per_atom": -29}, "measured": ["Measured at 200 K: a = 12.232 Å, b = 11.947 Å, c = 10.898 Å and β = 98.80° (Inorganic Chemistry, 2007; COD 4308198). The relaxed volume is 4.7% smaller. In the measured cell, the relaxed fractional coordinates put every atom within 0.25 Å of its measured place."], "notes_on_the_results": {"notes": ["DFT reaches this structure both by itself and after a learned potential has taken the relaxation's first steps. No distortion of lower symmetry was looked for, except any that an order of spins or orbitals brings, so the crystal may be unstable against one.", "Through its 10 F, Sr shares an edge with 1 P, and corners with 2 P. Through its 6 F, P1 shares corners with 2 Sr. Through its 6 F, P2 shares an edge with 1 Sr. That count leaves out Xe.", "The strongest bonds, judged by their lengths, form layers, and the shortest contact between those is F–F at 2.68 Å.", "The formation energy is relative to fcc Sr (ferromagnetic in r²SCAN+rVV10, unlike the real metal; the moments lower that metal by about 8 meV per Sr atom), black P (measured enthalpies usually start from red P or else from white P, which lies higher), Xe atoms and F₂ molecules.", "The relaxed crystal is itself among the listed phases, one from the Materials Project, and the Materials Project or the COD lists a sample in its space group.", "No moments survive from a start with parallel spins.", "The band gap is indirect, from the zone-boundary point k = (1, 0, 0) to the zone-boundary point k = (1, 0, −0.5). The least direct gap lies at the zone-boundary point k = (1, 0, −0.5). Here k is in the reciprocal axes of the conventional cell.", "Its band edges weren't searched for again with spin–orbit coupling, so its gap with that may be too wide."]}, "run_times": {"relaxation_and_ground_state": ["The learned potential PET-MAD, first guess at the structure, which DFT may not use (48 atoms): 26 s on 4 vCPUs (Intel Xeon).", "r²SCAN+rVV10 single point, 3 runs (48 atoms): from 9 s (12 k-points) to 26 s (18 k-points, spin-polarised) on 16 vCPUs (AMD EPYC), summing to 60 s.", "r²SCAN+rVV10 relaxation, 4 runs (48 atoms): from 13 s (12 k-points, 3 steps) to 70 s (18 k-points, 8 steps) on 16 vCPUs, summing to 2.4 min.", "r²SCAN+rVV10 single point with band energies, 2 runs (48 atoms, 18 k-points, bands at 59 k-points): 43 to 44 s each on 16 vCPUs (AMD EPYC).", "r²SCAN+rVV10+SOC single point with band energies (48 atoms, 12 k-points, bands at 11 k-points): 35 s on 16 vCPUs (AMD EPYC).", "Together these used 88 vCPU-minutes."]}}